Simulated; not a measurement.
{"material": "Sb(0001) on MgF₂(101) (rutile structure)", "family": "metal films on oxides and halides", "design": {"metal": "Sb(0001)", "substrate": "MgF2(101)"}, "interface": "Sb(0001) on MgF₂(101) (rutile structure)", "metal_structure": "α-arsenic", "model": "A clean film on a clean face, at 0 K. It is strained to a common cell with at least six of its atoms to a layer, and never to a smaller one or a multiple of that, even where the two lattices match, so it usually meets the face at many different sites. The work of adhesion is the work to part them, or twice the metal's surface energy if that is less. The contact angle follows from it by the Young–Dupré equation.", "method": "r²SCAN+rVV10 with PAW, in the DFT code. The learned potential PET-MAD searched for the face's reconstruction and the film's placing, and DFT relaxed the lowest that it found, with the ceramic's lower half held and the film's outer layers rigid. There is no dipole correction. Each material's crystal, the ceramic's surface energy and the metal's were calculated once beforehand, and aren't among this design's timed runs. The crystals are from the DFT code, and a surface energy whose method isn't given above is from the DFT code.", "check_against_measurements": {"summary": "The work of adhesion was compared with published wetting, mostly read at second hand (Harding 1970, Ogino 1973, Li 1992, Gladkikh 2015, and others). Nearly all is of liquid drops, whose works were divided by 0.78, the median ratio of the liquids' measured tensions to the calculated surface energies. On 46 pairs, changes were 0.73 J/m² off, against 0.84 for predicting none, but changes of substrate alone were no better than predicting none, and Fe, Co and Ni on silica came out about 1 J/m² too low. So the least change is supported only for a change of metal. A single contact angle, fitted to all pairs, does better, at 0.60. Pairs that reacted in the laboratory were left out, though some are allowed here, such as Ti on MgO. The angle was not scored, and the height and the barrier are unchecked. Three pairs that were found later, on Y₂O₃ and BaTiO₃, were missed by 0.4 to 0.6 J/m², and leave those figures nearly as they are. Only 16 of the listed crystals were compared, so the rest are unchecked, as are films of Sb, Bi and compounds.", "properties": {"work of adhesion": {"bar": "missed, with an error in a change of 0.73 J/m² where at most 0.45 was allowed, and 73% of signs right where 80% were needed", "least_change_taken_as_resolved": "0.8 J/m²"}}, "failed": {"a work of adhesion's change between two substrates": "an error in a change of 0.68 J/m², against a bar of 0.45 and 0.60 for predicting no change"}}, "work_of_adhesion_J_per_m2": 0.2, "work_to_part_J_per_m2": 0.2, "work_to_part_before_sides_relax_J_per_m2": 0.21, "work_to_part_by_PET_MAD_J_per_m2": 0.1, "given_back_as_sides_relax_J_per_m2": {"film": 0.0, "ceramic": 0.01}, "contact_angle_degrees": 109, "metal_surface_energy_J_per_m2": 0.3, "ceramic_surface_energy_mean_of_both_faces_J_per_m2": 1.01, "first_layer_above_highest_ceramic_atom_angstrom": 2.84, "first_layer_to_nearest_ceramic_atom": {"Sb–F": {"least_angstrom": 3.04, "mean_angstrom": 3.34, "film_atoms": 6, "film_atoms_near_the_least": 3, "near_means_within_angstrom": 0.35}, "Sb–Mg": {"least_angstrom": 3.76, "mean_angstrom": 3.89, "film_atoms": 6, "film_atoms_near_the_least": 6, "near_means_within_angstrom": 0.35}}, "in_the_top_angstrom_of_a_cell_of_the_bare_face": "2 F and 2 Mg", "area_angstrom2": 101.6, "film_principal_strains": [0.0639, -0.0188], "angle_as_laid_between_film_shortest_in_plane_bond_and_face_shortest_repeat_degrees": 0.0, "k_mesh": [6, 1, 1], "electron_barrier_with_HSE06_edges_eV": 3.35, "ceramic_HSE06_gap_on_its_mesh_eV": 9.53, "barrier_range_over_the_middle_atoms_eV": 0.19, "barrier_definition": "The bulk's HSE06 conduction edge, lined up on the electrostatic potential at the slab's middle atoms, less the slab's r²SCAN+rVV10 Fermi level. The range is the span of those atoms' line-ups. That span is between single sites of a thin, relaxed slab, and isn't the mean's error. In 173 test designs the innermost atoms alone moved the mean by at most about 0.25 eV.", "crystals": ["Sb is indexed in R-3m, with a = 4.328 Å, c = 11.344 Å, as DFT relaxed it. It started from the Crystallography Open Database's entry 9009655, which PET-MAD relaxed first."], "structure_relaxed_by_PET_MAD": {"cell_angstrom": [[0.0, 4.604, 0.0], [-22.065, 0.0, 0.0], [0.0, 0.0, 32.266]], "elements": ["F", "F", "F", "F", "F", "F", "F", "F", "Mg", "Mg", "Mg", "Mg", "Mg", "Mg", "Mg", "Mg", "F", "F", "F", "F", "F", "F", "F", "F", "F", "F", "F", "F", "F", "F", "F", "F", "Mg", "Mg", "Mg", "Mg", "Mg", "Mg", "Mg", "Mg", "F", "F", "F", "F", "F", "F", "F", "F", "F", "F", "F", "F", "F", "F", "F", "F", "Mg", "Mg", "Mg", "Mg", "Mg", "Mg", "Mg", "Mg", "F", "F", "F", "F", "F", "F", "F", "F", "F", "F", "F", "F", "F", "F", "F", "F", "Mg", "Mg", "Mg", "Mg", "Mg", "Mg", "Mg", "Mg", "F", "F", "F", "F", "F", "F", "F", "F", "Sb", "Sb", "Sb", "Sb", "Sb", "Sb", "Sb", "Sb", "Sb", "Sb", "Sb", "Sb", "Sb", "Sb", "Sb", "Sb", "Sb", "Sb", "Sb", "Sb", "Sb", "Sb", "Sb", "Sb", "Sb", "Sb", "Sb", "Sb", "Sb", "Sb", "Sb", "Sb", "Sb", "Sb", "Sb", "Sb"], "positions_angstrom": [[-4.519, 3.222, 5.502], [-10.035, 3.222, 5.502], [-15.551, 3.222, 5.502], [-21.068, 3.222, 5.502], [-1.76, 3.686, 5.5], [-7.276, 3.686, 5.5], [-12.792, 3.686, 5.5], [-18.309, 3.686, 5.5], [-0.538, 2.434, 6.284], [-6.055, 2.434, 6.284], [-11.571, 2.434, 6.284], [-17.087, 2.434, 6.284], [-3.295, 4.47, 6.286], [-8.812, 4.47, 6.286], [-14.328, 4.47, 6.286], [-19.844, 4.47, 6.286], [-2.177, 1.402, 6.948], [-7.694, 1.402, 6.948], [-13.21, 1.402, 6.948], [-18.726, 1.402, 6.948], [-4.936, 0.9, 6.948], [-10.452, 0.9, 6.948], [-15.969, 0.9, 6.948], [-21.485, 0.9, 6.948], [-0.666, 3.208, 8.078], [-6.182, 3.208, 8.078], [-11.699, 3.208, 8.078], [-17.215, 3.208, 8.078], [-3.423, 3.697, 8.079], [-8.939, 3.697, 8.079], [-14.456, 3.697, 8.079], [-19.972, 3.697, 8.079], [-2.265, 2.274, 8.786], [-7.782, 2.274, 8.786], [-13.298, 2.274, 8.786], [-18.814, 2.274, 8.786], [-5.024, 0.027, 8.784], [-10.54, 0.027, 8.784], [-16.056, 0.027, 8.784], [-21.573, 0.027, 8.784], [-3.857, 1.394, 9.56], [-9.373, 1.394, 9.56], [-14.889, 1.394, 9.56], [-20.406, 1.394, 9.56], [-1.098, 0.908, 9.56], [-6.615, 0.908, 9.56], [-12.131, 0.908, 9.56], [-17.647, 0.908, 9.56], [-2.314, 3.188, 10.586], [-7.83, 3.188, 10.58], [-13.349, 3.188, 10.582], [-18.862, 3.187, 10.583], [-5.072, 3.716, 10.58], [-10.59, 3.721, 10.582], [-16.104, 3.718, 10.583], [-21.622, 3.721, 10.582], [-3.929, 2.328, 11.338], [-9.442, 2.325, 11.326], [-14.956, 2.327, 11.335], [-20.477, 2.329, 11.329], [-1.167, 4.584, 11.335], [-6.678, 4.578, 11.33], [-12.207, 4.579, 11.332], [-17.716, 4.581, 11.331], [-0.011, 1.404, 12.058], [-5.526, 1.391, 12.071], [-11.056, 1.405, 12.031], [-16.56, 1.401, 12.051], [-2.777, 0.902, 12.049], [-8.284, 0.899, 12.04], [-13.804, 0.907, 12.072], [-19.325, 0.902, 12.043], [-4.02, 3.206, 13.193], [-9.529, 3.185, 13.178], [-15.048, 3.21, 13.191], [-20.556, 3.205, 13.186], [-1.252, 3.718, 13.189], [-6.774, 3.692, 13.183], [-12.29, 3.706, 13.188], [-17.802, 3.72, 13.189], [-0.128, 2.19, 13.843], [-5.662, 2.17, 13.86], [-11.185, 2.164, 13.812], [-16.689, 2.181, 13.825], [-2.904, 0.138, 13.832], [-8.409, 0.112, 13.812], [-13.929, 0.127, 13.864], [-19.457, 0.14, 13.828], [-1.674, 1.401, 14.61], [-7.2, 1.355, 14.645], [-12.695, 1.372, 14.66], [-18.234, 1.4, 14.609], [-4.426, 0.933, 14.66], [-9.96, 0.896, 14.571], [-15.466, 0.94, 14.65], [-20.981, 0.93, 14.649], [-6.239, 3.289, 17.678], [-24.646, 5.578, 17.691], [-13.615, 3.338, 17.661], [-9.916, 5.618, 17.698], [-20.962, 3.279, 17.653], [-17.262, 5.613, 17.68], [-5.08, 5.593, 19.14], [-23.448, 3.287, 19.138], [-12.438, 5.632, 19.117], [-8.736, 3.304, 19.152], [-19.786, 5.592, 19.106], [-16.096, 3.32, 19.149], [-7.648, 5.608, 21.474], [-3.97, 3.306, 21.474], [-15.003, 5.608, 21.474], [-11.325, 3.306, 21.474], [-22.358, 5.608, 21.474], [-18.68, 3.306, 21.474], [-6.422, 3.306, 22.985], [-24.81, 5.608, 22.985], [-13.777, 3.306, 22.985], [-10.099, 5.608, 22.985], [-21.132, 3.306, 22.985], [-17.454, 5.608, 22.985], [-5.196, 5.608, 25.256], [-23.584, 3.306, 25.256], [-12.551, 5.608, 25.256], [-8.874, 3.306, 25.256], [-19.906, 5.608, 25.256], [-16.229, 3.306, 25.256], [-7.648, 5.608, 26.766], [-3.97, 3.306, 26.766], [-15.003, 5.608, 26.766], [-11.325, 3.306, 26.766], [-22.358, 5.608, 26.766], [-18.68, 3.306, 26.766]]}, "structure_relaxed_by_DFT": {"cell_angstrom": [[0.0, 4.604, 0.0], [-22.065, 0.0, 0.0], [0.0, 0.0, 32.266]], "elements": ["F", "F", "F", "F", "F", "F", "F", "F", "Mg", "Mg", "Mg", "Mg", "Mg", "Mg", "Mg", "Mg", "F", "F", "F", "F", "F", "F", "F", "F", "F", "F", "F", "F", "F", "F", "F", "F", "Mg", "Mg", "Mg", "Mg", "Mg", "Mg", "Mg", "Mg", "F", "F", "F", "F", "F", "F", "F", "F", "F", "F", "F", "F", "F", "F", "F", "F", "Mg", "Mg", "Mg", "Mg", "Mg", "Mg", "Mg", "Mg", "F", "F", "F", "F", "F", "F", "F", "F", "F", "F", "F", "F", "F", "F", "F", "F", "Mg", "Mg", "Mg", "Mg", "Mg", "Mg", "Mg", "Mg", "F", "F", "F", "F", "F", "F", "F", "F", "Sb", "Sb", "Sb", "Sb", "Sb", "Sb", "Sb", "Sb", "Sb", "Sb", "Sb", "Sb", "Sb", "Sb", "Sb", "Sb", "Sb", "Sb", "Sb", "Sb", "Sb", "Sb", "Sb", "Sb", "Sb", "Sb", "Sb", "Sb", "Sb", "Sb", "Sb", "Sb", "Sb", "Sb", "Sb", "Sb"], "positions_angstrom": [[-4.519, 3.222, 5.502], [-10.035, 3.222, 5.502], [-15.551, 3.222, 5.502], [-21.068, 3.222, 5.502], [-1.76, 3.686, 5.5], [-7.276, 3.686, 5.5], [-12.792, 3.686, 5.5], [-18.309, 3.686, 5.5], [-0.538, 2.434, 6.284], [-6.055, 2.434, 6.284], [-11.571, 2.434, 6.284], [-17.087, 2.434, 6.284], [-3.295, 4.47, 6.286], [-8.812, 4.47, 6.286], [-14.328, 4.47, 6.286], [-19.844, 4.47, 6.286], [-2.177, 1.402, 6.948], [-7.694, 1.402, 6.948], [-13.21, 1.402, 6.948], [-18.726, 1.402, 6.948], [-4.936, 0.9, 6.948], [-10.452, 0.9, 6.948], [-15.969, 0.9, 6.948], [-21.485, 0.9, 6.948], [-0.666, 3.208, 8.078], [-6.182, 3.208, 8.078], [-11.699, 3.208, 8.078], [-17.215, 3.208, 8.078], [-3.423, 3.697, 8.079], [-8.939, 3.697, 8.079], [-14.456, 3.697, 8.079], [-19.972, 3.697, 8.079], [-2.265, 2.274, 8.786], [-7.782, 2.274, 8.786], [-13.298, 2.274, 8.786], [-18.814, 2.274, 8.786], [-5.024, 0.027, 8.784], [-10.54, 0.027, 8.784], [-16.056, 0.027, 8.784], [-21.573, 0.027, 8.784], [-3.857, 1.394, 9.56], [-9.373, 1.394, 9.56], [-14.889, 1.394, 9.56], [-20.406, 1.394, 9.56], [-1.098, 0.908, 9.56], [-6.615, 0.908, 9.56], [-12.131, 0.908, 9.56], [-17.647, 0.908, 9.56], [-2.317, 3.19, 10.574], [-7.832, 3.19, 10.566], [-13.354, 3.191, 10.568], [-18.863, 3.191, 10.569], [-5.074, 3.714, 10.569], [-10.594, 3.718, 10.569], [-16.107, 3.718, 10.571], [-21.625, 3.722, 10.568], [-3.928, 2.33, 11.345], [-9.44, 2.322, 11.327], [-14.953, 2.329, 11.34], [-20.475, 2.332, 11.328], [-1.166, 4.588, 11.338], [-6.674, 4.577, 11.334], [-12.208, 4.578, 11.334], [-17.715, 4.584, 11.335], [-0.015, 1.419, 12.039], [-5.532, 1.4, 12.061], [-11.068, 1.418, 12.003], [-16.567, 1.416, 12.034], [-2.786, 0.891, 12.029], [-8.286, 0.888, 12.022], [-13.809, 0.901, 12.063], [-19.33, 0.897, 12.024], [-4.02, 3.202, 13.176], [-9.529, 3.174, 13.151], [-15.053, 3.214, 13.165], [-20.555, 3.21, 13.149], [-1.249, 3.732, 13.166], [-6.778, 3.685, 13.153], [-12.298, 3.704, 13.159], [-17.8, 3.736, 13.169], [-0.124, 2.214, 13.831], [-5.671, 2.177, 13.866], [-11.196, 2.175, 13.793], [-16.693, 2.198, 13.816], [-2.906, 0.134, 13.825], [-8.409, 0.093, 13.799], [-13.932, 0.117, 13.867], [-19.466, 0.135, 13.818], [-1.69, 1.435, 14.538], [-7.219, 1.35, 14.608], [-12.703, 1.377, 14.62], [-18.271, 1.442, 14.543], [-4.445, 0.916, 14.617], [-9.989, 0.866, 14.476], [-15.48, 0.941, 14.606], [-21.002, 0.922, 14.6], [-6.243, 3.284, 17.44], [-24.648, 5.528, 17.488], [-13.614, 3.32, 17.421], [-9.911, 5.602, 17.515], [-20.963, 3.257, 17.416], [-17.265, 5.561, 17.485], [-5.083, 5.568, 18.93], [-23.441, 3.234, 18.947], [-12.444, 5.616, 18.911], [-8.72, 3.289, 18.978], [-19.791, 5.566, 18.9], [-16.082, 3.279, 18.962], [-7.646, 5.584, 21.212], [-3.968, 3.281, 21.212], [-15.001, 5.584, 21.212], [-11.323, 3.281, 21.212], [-22.356, 5.584, 21.212], [-18.678, 3.281, 21.212], [-6.42, 3.281, 22.722], [-24.808, 5.583, 22.722], [-13.775, 3.281, 22.722], [-10.097, 5.583, 22.722], [-21.13, 3.281, 22.722], [-17.452, 5.583, 22.722], [-5.194, 5.583, 24.993], [-23.582, 3.281, 24.993], [-12.549, 5.583, 24.993], [-8.872, 3.281, 24.993], [-19.904, 5.583, 24.993], [-16.227, 3.281, 24.993], [-7.646, 5.584, 26.503], [-3.968, 3.281, 26.503], [-15.001, 5.584, 26.503], [-11.323, 3.281, 26.503], [-22.356, 5.584, 26.503], [-18.678, 3.281, 26.503]]}, "run_times": ["search of a film's placings with PET-MAD (132 atoms): 45 s on 16 vCPUs (Intel Xeon).", "r²SCAN+rVV10 relaxation of a slab, 5 runs (36 to 132 atoms): 41 to 205 s each on 16 vCPUs (AMD EPYC, Intel Xeon).", "r²SCAN+rVV10 relaxation of a joined cell (132 atoms): 458 s on 16 vCPUs (Intel Xeon).", "r²SCAN+rVV10 relaxation of a bare slab, 2 runs (96 atoms): 112 to 201 s each on 16 vCPUs (AMD EPYC, Intel Xeon).", "r²SCAN+rVV10 relaxation of a bare film in the DFT code, 2 runs (36 atoms): 54 to 69 s each on 16 vCPUs (AMD EPYC, Intel Xeon).", "r²SCAN+rVV10 single point of a crystal (6 atoms): 4 s on 16 vCPUs (Intel Xeon).", "HSE06 single point of a crystal (6 atoms): 15 s on 16 vCPUs (Intel Xeon).", "r²SCAN+rVV10 single point of a joined cell (132 atoms): 114 s on 16 vCPUs (Intel Xeon)."]}